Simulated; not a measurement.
{"formula": "CsNpSeS", "space_group": "P-3m1", "property": "electric field gradients and quadrupole couplings", "method": {"name": "r²SCAN+rVV10", "program": "dft", "known_error": "In our tests on 74 crystals, none a known magnet or with a U, 83 quadrupole couplings lay typically 10% from the measured ones, but small ones can be far off, and in four salts with nearly degenerate d orbitals Fe's Mössbauer splittings were mostly 1.6 to 3 times too large."}, "notes": ["The gradients are for atoms at rest. Vzz is the tensor's principal value of largest size. A coupling is the size of eQVzz/h, for the isotope's tabulated quadrupole moment Q (Stone, IAEA, INDC(NDS)-0833, 2021). A site's number counts its element's sites in the structure's order.", "Spin–orbit coupling is left out, which can move the gradients at and beside Np. In our tests it moved some heavy elements' by next to nothing, and Bi's in Bi₂Se₃ by over half.", "The gradients are those of the magnetic state, whose order, uneven filling of the orbitals or slight distortion can give a site a gradient or an asymmetry that the structure's symmetry forbids. Where it makes a site's atoms differ, the largest is given. An NQR line leaves out the hyperfine field of that order, which would split it.", "The remaining notes are on the crystal's structure and ground state.", "A partly filled 5f shell has several states in r²SCAN, and a calculation can end in one that is up to 0.1 eV per atom above the lowest, with another gap and another ranking of the magnetic orders.", "The ground state's moments on neptunium are the spins alone, without the orbital moments that spin–orbit coupling brings. The real moments on neptunium, and their order, may be quite different, or they may vanish.", "r²SCAN puts the filled 5f levels of neptunium too high and the empty ones too low, so the real gap may be much wider than r²SCAN's.", "With spin–orbit coupling a gap in r²SCAN+rVV10 is usually too narrow, so it needn't be nearer the real one than the gap without.", "r²SCAN+rVV10 can choose the wrong magnetic order, or give one to a crystal that really has none."], "caution": "The crystal's structure or ground state is in some doubt; see the notes after the results.", "values": {"sites": {"Cs": {"Vzz_1e21_V_per_m2": -14.7, "asymmetry": 0.0, "isotope": "133Cs", "quadrupole_coupling_size_MHz": 1.22, "highest_NQR_line_MHz": 0.261}, "Np1": {"Vzz_1e21_V_per_m2": null}, "Np2": {"Vzz_1e21_V_per_m2": null}, "Se": {"Vzz_1e21_V_per_m2": 2.13, "asymmetry": 0.0}, "S": {"Vzz_1e21_V_per_m2": 0.3, "asymmetry": 0.0, "Vzz_axis": "along c", "isotope": "33S", "quadrupole_coupling_size_MHz": 0.507, "highest_NQR_line_MHz": 0.254}}}, "structure": {"cell": {"a": 4.266, "c": 16.281}, "sites": [["Cs", "2d", "1/3", "2/3", 0.2424], ["Np", "1a", 0, 0, 0], ["Np", "1b", 0, 0, 0.5], ["Se", "2d", "1/3", "2/3", 0.5989], ["S", "2d", "1/3", "2/3", 0.9109]], "relaxed_in": "r²SCAN+rVV10", "starting_structure": "a calculated one from the Open Quantum Materials Database"}, "ground_state": {"method": "r²SCAN+rVV10", "program": "dft", "energy_above_hull_meV_per_atom": 2, "magnetic_order": "ferromagnetic", "kind_of_order_is_decided_in_this_method": false}, "notes_on_the_results": {"notes": ["In 10²¹ V/m², Vzz comes out as +21.9 (asymmetry 0.00) at Np1 and +9.62 (asymmetry 0.00) at Np2. That isn't given as a value, since the f shell may be partly filled, and this calculation can't be relied on for which of its orbitals are filled.", "By Löwdin's projections, S's p orbital along the axis of Vzz holds 1.55 electrons, and the two across it 1.57 each on average. These counts move charge from anions to cations, so they compare only between sites with like neighbours, and to about 0.03 electron. In our tests an imbalance of under 0.2 electron followed the gradient poorly.", "The remaining notes are on the crystal's structure and ground state.", "The magnetic order is undecided, since the states that were compared may fill their orbitals differently.", "The gap depends on the magnetic order: on the k-points of the final runs in r²SCAN+rVV10, an order with opposed spins at +4.1 meV per Np has a gap about 0.7 eV wider than the given order's."]}, "run_times": {"this_property": ["r²SCAN+rVV10 single point with electric field gradients (8 atoms, 288 k-points, spin-polarised): 72 s on 16 vCPUs (Intel Xeon).", "r²SCAN+rVV10 single point (8 atoms, 288 k-points, spin-polarised): 53 s on 16 vCPUs (Intel Xeon).", "Together these used 33 vCPU-minutes."]}}